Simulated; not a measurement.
{"formula": "Sc3Zn2Si3", "space_group": "Cmcm", "property": "electric field gradients and quadrupole couplings", "method": {"name": "r²SCAN", "program": "dft", "known_error": "In our tests on 74 crystals, 83 quadrupole couplings of various elements lay typically 10% from the measured ones, and within 25% four times in five, though small ones can be far off."}, "notes": ["The gradients are for atoms at rest. Vzz is the tensor's principal value of largest size. A coupling is the size of eQVzz/h, for the isotope's tabulated quadrupole moment Q (Stone, IAEA, INDC(NDS)-0833, 2021). A site's number counts its element's sites in the structure's order."], "caution": "Some of these results are doubtful; see the notes after them.", "structure": {"cell": {"a": 3.994, "b": 10.151, "c": 13.366}, "sites": [["Sc", "4c", 0, 0.141, 0.25], ["Sc", "8f", 0, 0.429, 0.1162], ["Zn", "8f", 0, 0.2804, 0.5982], ["Si", "4c", 0, 0.859, 0.25], ["Si", "8f", 0, 0.1051, 0.042]], "relaxed_in": "r²SCAN", "starting_structure": "a calculated one from the Alexandria database"}, "values": {"sites": {"Sc1": {"Vzz_1e21_V_per_m2": 1.23, "asymmetry": 0.46, "Vzz_axis": "along a", "isotope": "45Sc", "quadrupole_coupling_size_MHz": 6.54, "highest_NQR_line_MHz": 1.37}, "Sc2": {"Vzz_1e21_V_per_m2": 1.38, "asymmetry": 0.74, "Vzz_axis": "at 87° to its shortest bond (to Si)", "isotope": "45Sc", "quadrupole_coupling_size_MHz": 7.35, "highest_NQR_line_MHz": 1.48}, "Zn": {"Vzz_1e21_V_per_m2": 1.97, "asymmetry": 0.97, "isotope": "67Zn", "quadrupole_coupling_size_MHz": 5.82, "highest_NQR_line_MHz": 1.55}, "Si1": {"Vzz_1e21_V_per_m2": -3.07, "asymmetry": 0.29}, "Si2": {"Vzz_1e21_V_per_m2": 2.95, "asymmetry": 0.23}}}, "ground_state": {"method": "r²SCAN", "program": "dft", "energy_above_hull_meV_per_atom": 56, "magnetic_order": "none"}, "notes_on_the_results": {"notes": ["At Zn, Si1 and Si2, a coarser mesh of k-points may change the gradient by up to a quarter, or by 0.04 × 10²¹ V/m² where it is small.", "Where the asymmetry is near 1, Vzz's sign and axis say little."]}, "run_times": {"this_property": ["r²SCAN single point with electric field gradients, 2 runs (16 atoms): 14 s (320 k-points) and 19 s (768 k-points) on 16 vCPUs (AMD EPYC)."]}}